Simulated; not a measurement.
{"formula": "Sc5MnIr6", "space_group": "Immm", "property": "magnetocrystalline anisotropy and orbital moments", "method": {"name": "r²SCAN with spin–orbit coupling, in the projected form, by second variation, summed by tetrahedra", "program": "dft", "known_error": "On 20 ferromagnetic metals in our tests, given their measured structures and orders, it had the measured easy direction for 16 and the anisotropy constant within a factor of two for 10, but another order can reverse its sign. r²SCAN has no unique form for spins that can tilt. On 60 random magnets with small cells, in the DFT code but with smearing, older PAW data and coarser k-meshes, the spin–orbit part in its multicollinear form, which we trust less, differed from the projected form's by a median of 21%, and had the other sign for 6. In the projected form, second variation came within 10% of self-consistent runs for 56 of the 58 of those that had both."}, "notes": ["The anisotropy field is 2K/M, the magnetic hardness is √(K/μ₀M²), and the bound on the energy product is for a coercivity as large as that field.", "With so heavy an element, second variation can be a third off a self-consistent result.", "The anisotropy is for 0 K, and includes the dipolar energy. We haven't tested the orbital moments against measurements.", "An element's sites are numbered as they come in the structure.", "The remaining notes are on the crystal's structure and ground state.", "r²SCAN can give a metal moments that are too large, or that the real one lacks, and can choose the wrong order."], "values": {"anisotropy_constant_MJ_per_m3": 0.17, "anisotropy_energy_meV_per_magnetic_atom": 0.21, "easy_axis": "c", "hard_axis": "b", "direction_is_clear_of_the_k_point_error": true, "anisotropy_field_T": 1.6, "magnetic_hardness_parameter": 1.68, "bound_on_the_energy_product_kJ_per_m3": 15, "spin_magnetisation_T": 0.28, "orbital_moments_μB": {"spins along c": {"Sc2": -0.004, "Sc3": -0.004, "Mn": 0.037, "Ir1": 0.031, "Ir2": 0.015}, "spins along a": {"Sc2": -0.001, "Sc3": -0.003, "Mn": 0.035, "Ir1": 0.024, "Ir2": 0.015}}}, "structure": {"cell": {"a": 4.5, "b": 6.387, "c": 13.487}, "sites": [["Sc", "2a", 0, 0, 0], ["Sc", "4i", 0, 0, 0.3376], ["Sc", "4j", 0.5, 0, 0.1674], ["Mn", "2d", 0.5, 0, 0.5], ["Ir", "4h", 0, 0.2496, 0.5], ["Ir", "8l", 0, 0.251, 0.1661]], "relaxed_in": "r²SCAN", "starting_structure": "a calculated one from the Alexandria database"}, "ground_state": {"method": "r²SCAN", "program": "dft", "energy_above_hull_meV_per_atom": 20, "magnetic_order": "ferromagnetic"}, "notes_on_the_results": {"notes": ["Spin–orbit coupling is added to the collinear state by second variation. In r²SCAN the spin moments within atomic spheres are Sc3 −0.04, Mn 4.06, Ir1 0.21, Ir2 0.12 μB.", "The easiest direction is c. Spins along a cost 0.209 meV per magnetic atom more, and along b, the hardest, 1.773. The barrier between the first two is K = 0.173 MJ/m³, to within about 0.052 from the k-points and how they are summed.", "In meV per magnetic atom, the energy along a less that along c is made of +0.263 from spin–orbit coupling in second variation with smearing, −0.023 from removing the smearing and −0.031 from the dipolar fields between the atoms (without a sample's shape). Half the change in each element's spin–orbit energy is Sc −0.013, Mn +0.083, Ir +0.043. That splits what two elements cause together equally between them, and would add up to the first part if second order were exact. Here the shares add up to +0.113, which is far from it, so they are at best a rough guide to which element causes the anisotropy.", "Orbital moments are means over a site's atoms, projected on orthogonalised (Löwdin) atomic orbitals, in second variation, and positive where parallel to the atom's spin.", "The dipolar part is summed over the spin density of the run without spin–orbit coupling. It leaves out each atom's field on itself, taking an atom to be all the points that lie nearest to it.", "In its projected form, r²SCAN sees the spin density only along the direction that is being tested, so a tilt of the spins away from that direction has no exchange field.", "The finest k-mesh has 6,561 points. The directions' energies are summed on it by tetrahedra, which have no smearing but converge more slowly with the k-mesh. The density, the spin and orbital moments and the elements' shares have a Gaussian smearing of 0.1 eV. The PAW data and the cutoff, of 627 eV, are the defaults of the DFT code."]}, "run_times": {"this_property": ["r²SCAN single point (12 atoms, 243 k-points, spin-polarised): 80 s on 8 vCPUs (Intel Xeon).", "NumPy and SciPy, dipolar sum over the spin density: 10 s on 8 vCPUs (Intel Xeon).", "r²SCAN single point with force-theorem magnetic anisotropy, continued from the converged state, 2 runs (12 atoms, 243 k-points, spin-polarised): 11 min (1,944-point k-mesh for the non-self-consistent bands) and 13 min (6,561-point k-mesh for the non-self-consistent bands) on 8 vCPUs (Intel Xeon).", "Together these used 3.4 vCPU-hours."]}}